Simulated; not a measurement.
{"formula": "Bi2NiGaO6", "space_group": "R3", "property": "orbital make-up of the electronic states", "method": {"name": "r²SCAN+U (U = 2.4 eV on Ni), with Löwdin's projections of the states", "program": "our DFT code", "known_error": "In our tests on eleven compounds of Cr to Ni, VASP's U, which acts on other orbitals than our DFT code's, gave the d states 1 to 9 points more of the valence edge, in one made the lowest empty state another band's, and moved the d states' centre up by up to 0.4 eV and the anion's p down by up to 0.6 in the five where those were compared, while another choice of orbitals often changes a share by 10 to 60% of itself."}, "notes": ["Our DFT code projects the states on free atoms' orbitals, made orthogonal by Löwdin's method, and our own script averages over energy, so counts and shares are approximate.", "A shell's centre is the mean energy of the middle 80% of its filled states, over all its element's atoms, and its marks are the means around their 10% and 90% points. Its count includes its share of the bonds, so a formally empty shell has one too.", "What a shell has below the lowest energy that is counted, as in the 2s bands of N, O and F, is left out, so its count can be short.", "Energies are from the valence-band top, and states are counted down to −12 eV, or −17 for Bi 6s and Ga 4s. A shell may have gaps between its marks, so its centre is a mean and needn't be a level. Weight in a distant band can pull a mark far out, and the centre too.", "The U lowers the filled states of the shell that it acts on and raises the empty ones, so these figures depend on its size.", "The shares of the highest filled and the lowest empty state are means over any states that are degenerate with them. Those within 0.3 eV can differ, since a flatter band nearby can outweigh that state.", "The rest of the states lies in shells that aren't named, such as most elements' outer s, or in no orbital, as between the atoms. Most metals' empty p shells aren't projected on, so their neighbours' counts and shares take in part of that weight.", "These states are calculated without spin–orbit coupling, which would split Bi 6p.", "The remaining notes are on the crystal's structure and ground state.", "In our tests on oxides of divalent Mn or Ni, the gap in r²SCAN with a U was mostly too narrow, by up to 1.8 eV.", "r²SCAN+U can choose the wrong magnetic order, or give one to a crystal that really has none."], "caution": "The crystal's structure or ground state is in some doubt; see the notes after the results.", "structure": {"cell": {"a": 5.507, "c": 13.96}, "sites": [["Bi", "3a", 0, 0, 0], ["Bi", "3a", 0, 0, 0.4935], ["Ni", "3a", 0, 0, 0.216], ["Ga", "3a", 0, 0, 0.7169], ["O", "9b", 0.0813, 0.7203, 0.2852], ["O", "9b", 0.0963, 0.3469, 0.7818]], "relaxed_in": "r²SCAN+U (U = 2.4 eV on Ni)", "starting_structure": "a calculated one from the Alexandria database"}, "values": {"filled_shells": {"Bi 6s": {"electrons_per_atom": 1.7, "centre_eV": -8.48, "lower_mark_eV": -10.1, "upper_mark_eV": -0.8}, "Bi 6p": {"electrons_per_atom": 1.3, "centre_eV": -3.97, "lower_mark_eV": -5.5, "upper_mark_eV": -1.7}, "Ni 3d": {"electrons_per_atom": 8.2, "centre_eV": -2.96, "lower_mark_eV": -5.4, "upper_mark_eV": -1.1}, "Ga 4s": {"electrons_per_atom": 0.5, "centre_eV": -6.22, "lower_mark_eV": -7.2, "upper_mark_eV": -3.4}, "Ga 4p": {"electrons_per_atom": 0.7, "centre_eV": -4.32, "lower_mark_eV": -6.7, "upper_mark_eV": -1.9}, "O 2p": {"electrons_per_atom": 5.0, "centre_eV": -2.92, "lower_mark_eV": -5.9, "upper_mark_eV": -0.8}}, "shares_within_0.3_eV_of_the_valence_band_top_percent": {"O 2p": 73, "Bi 6s": 15, "Ni 3d": 6, "Bi 6p": 3, "the rest": 2}, "shares_within_0.3_eV_of_the_conduction_band_bottom_percent": {"O 2p": 72, "Bi 6s": 18, "Ni 3d": 4, "Bi 6p": 3, "the rest": 3}, "shares_of_the_highest_filled_state_percent": {"O 2p": 77, "Bi 6s": 13, "Ni 3d": 5, "Bi 6p": 3, "Ga 4p": 1, "the rest": 2}, "shares_of_the_lowest_empty_state_percent": {"O 2p": 71, "Bi 6s": 16, "Ni 3d": 5, "Bi 6p": 4, "the rest": 3}}, "ground_state": {"method": "r²SCAN+U", "program": "our DFT code", "energy_above_hull_meV_per_atom": 91, "magnetic_order": "antiferromagnetic", "kind_of_order_is_decided_in_this_method": false}, "notes_on_the_results": {"notes": ["The remaining notes are on the crystal's structure and ground state.", "The magnetic order is undecided, since the states that were compared may fill their orbitals differently.", "The electrons with a U may settle in several states, and this is the lowest that a search found in this cell."]}, "run_times": {"this_property": ["Our DFT code, r²SCAN+U single point with density of states (20 atoms, 168 k-points, 864-point k-mesh for the density of states, spin-polarised): 7.1 min on 16 vCPUs (AMD EPYC)."]}}